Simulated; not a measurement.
{"formula": "MnZrS3", "space_group": "P2_1/m", "property": "magnetic ordering temperature, exchange couplings and magnons", "method": {"name": "r²SCAN linear response, with a classical Monte Carlo", "program": "The DFT code and UppASD 6.0.2"}, "notes": ["These values belong to the calculated collinear order, which may well not be the real one, and another order would have others.", "The spins are turned slightly, with all the electrons free to relax, and the energy is mapped on E = −Σ J e·e over pairs of unit vectors, so a positive J favours parallel spins.", "The model leaves out anisotropy, which can hold a collinear order against a small gain.", "The Curie–Weiss temperature is much rougher than an ordering temperature, and can have the wrong sign where couplings compete.", "A coupling's neighbours are the number of such pairs that an atom of its first site has, on average.", "With the same couplings, quantum spins S would have mean-field and Curie–Weiss temperatures (S + 1)/S times as large as these classical ones.", "The remaining notes are on the crystal's structure and ground state.", "r²SCAN can choose the wrong magnetic order, or give one to a crystal that really has none."], "caution": "Some of these results are doubtful; see the notes after them.", "structure": {"cell": {"a": 7.196, "b": 3.608, "c": 7.27, "beta": 95.43}, "sites": [["Mn", "2e", 0.1321, 0.25, 0.1737], ["Zr", "2e", 0.6193, 0.25, 0.2649], ["S", "2e", 0.1161, 0.25, 0.8229], ["S", "2e", 0.32, 0.25, 0.4756], ["S", "2e", 0.6209, 0.25, 0.8861]], "relaxed_in": "r²SCAN", "starting_structure": "a calculated one from the Alexandria database"}, "values": {"neel_temperature_K": null, "mean_field_temperature_K": null, "curie_weiss_temperature_K": -220, "model_keeps_the_order": false, "magnon_bandwidth_meV": null, "mean_spins_with_what_they_induce_μB": {"Mn": 4.95}, "chief_couplings": [{"pair": "Mn–Mn", "distance_Å": 3.51, "neighbours": 2, "spins": "opposed", "J_meV": -12.5}, {"pair": "Mn–Mn", "distance_Å": 3.61, "neighbours": 2, "spins": "parallel", "J_meV": -6.9}, {"pair": "Mn–Mn", "distance_Å": 5.58, "neighbours": 2, "spins": "parallel", "J_meV": -1.8}, {"pair": "Mn–Mn", "distance_Å": 6.34, "neighbours": 2, "spins": "parallel", "J_meV": -0.6}, {"pair": "Mn–Mn", "distance_Å": 7.0, "neighbours": 2, "spins": "opposed", "J_meV": -2.3}, {"pair": "Mn–Mn", "distance_Å": 8.05, "neighbours": 4, "spins": "opposed", "J_meV": -1.1}, {"pair": "Mn–Mn", "distance_Å": 8.66, "neighbours": 2, "spins": "opposed", "J_meV": -0.8}]}, "ground_state": {"method": "r²SCAN", "program": "dft", "energy_above_hull_meV_per_atom": 63, "magnetic_order": "antiferromagnetic"}, "notes_on_the_results": {"notes": ["In this calculation it is an insulator.", "All of one atom's couplings add up to: Mn +18.5 meV. In such a sum each counts as positive where it favours this order. The model fades them out between 7 and 14 Å, and each sum is of the faded ones, though the chief couplings are given whole. In the model, parallel spins lie 38 meV per spin above this order, with the structure held.", "Cooled in UppASD, the model ends in a spiral or canted state, 1.6 meV per spin below this order. That gain is 14.3% of the cooled state's energy. In that state the Mn–Mn pairs at 3.51 Å that are opposed in this order have a mean cosine of −0.40, and the Mn–Mn pairs at 3.61 Å that are parallel in this order have a mean cosine of −0.68.", "In a classical Monte Carlo (UppASD) the cooled state orders at 23 K, against 83 K in mean field. Since that state isn't the collinear order that was calculated, neither of its temperatures is given as a value. Couplings from small turns may not hold so far from the calculated order, so they suggest only that turning some spins would lower it.", "The response is on a k-mesh of 108 points, with a smearing of 0.05 eV.", "For Cr, Mn, Fe and Ni, r²SCAN's couplings are usually too strong (judging by Alaei et al., arXiv:2504.15764). Classical spins order too low, which partly hides that in the temperature.", "The remaining notes are on the crystal's structure and ground state.", "Without a U, the gap in r²SCAN of a compound with moments on an open d shell can be several times too narrow."]}, "run_times": {"this_property": ["r²SCAN single point (20 atoms, 40 k-points, spin-polarised, light settings): 10 s on 16 vCPUs (AMD EPYC).", "r²SCAN single point with exchange couplings (20 atoms, 108 k-points, spin-polarised): 9.2 min on 16 vCPUs (Intel Xeon).", "UppASD, classical Heisenberg Monte Carlo temperature scan with the model's ground state (4 spins and 240 couplings per cell, supercells of some thousands of spins): 2.6 min on 2 vCPUs (AMD EPYC).", "Together these used 2.6 vCPU-hours."]}}